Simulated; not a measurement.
{"material": "amorphous SiO₂/largely crystalline HfO₂ with an oxide layer of 50% U and 50% Zr", "family": "dipole layers between amorphous silica and largely crystalline hafnia", "design": {"dopant": "U", "codopant": "Zr", "share": 50}, "added_cations_1e14_per_cm2": {"U": 3.63, "Zr": 3.63}, "method": "Learned potentials made this structure. NEP89 quenched the two films, and PET-MAD relaxed them, and then, with every mass set to 25 u, melted the middle of the stack at 5000 K, held it at 3200 K for 4.5 ps, cooled it to 1400 K in 9 ps and then to 100 K, and relaxed it. r²SCAN at 500 eV (PAW, Γ point, dipole correction) then relaxed it for up to 12 steps, towards 0.12 eV/Å. Atoms tagged 0 stayed where the potentials put them, and those tagged 2 moved as one body. The undoped stacks' and crystalline oxides' values were calculated beforehand in the DFT code, with the same PAW files. A threshold shift is the vacuum step of a blank, which is the same stack with a layer of HfO₂, less this stack's.", "check_against_measurements": "This method missed its check: for six elements, differences between mean shifts were 0.32 V off, where 0.25 was allowed and predicting no change gives 0.44. That supports a large change's direction, and not its size. The other quantities are unchecked. No measured shift was compared for U. No measured shift was compared for Zr.", "limits": "There is no silicon channel, gate metal or fixed charge, and the layer was put at the interface by hand. The potentials have no explicit long-range electrostatics. PET-MAD's energies favour large dipoles more than r²SCAN's do, so it probably exaggerates differences between layers. The slab's free faces can set its gap. The melt's height is fixed by an assumed volume for each oxide, which the added thickness mostly repeats.", "note": "This is one small glass. Its step scatters from glass to glass by 0.6 to 1.2 V, depending on the layer, so only the mean of many is a prediction. A state's shares are as the DFT code divides it among the atoms, and another division would give other shares.", "zero_of_the_shifts": "The blank only adds HfO₂ to HfO₂, which should shift nothing, yet its vacuum step lies 0.26 ± 0.05 V from that of the stack with no layer, for an unknown cause. So the zero of these shifts is unsure by about that much, and those from the blank were mostly more negative than the measured ones. This layer's mean shift is negative from the blank and positive from the stack with no layer, so the calculation doesn't show which way it moves a threshold.", "threshold_shift_of_all_cells_V": {"mean": -0.184, "standard_error": 0.067, "cells": 123, "mean_from_the_stack_with_no_layer": 0.084}, "r2SCAN": {"vacuum_step_hafnia_less_silica_eV": -0.971, "slab_gap_eV": 1.965, "highest_filled_state_shares": {"Si": 0.01, "O": 0.81, "Hf": 0.02, "Zr": 0.0, "U": 0.16}, "lowest_empty_state_shares": {"Si": 0.0, "O": 0.09, "Hf": 0.0, "Zr": 0.0, "U": 0.91}, "threshold_shift_V": -1.121, "largest_force_left_eV_per_angstrom": 0.099, "dopants": {"U": {"effective_coordination_number": 4.28, "oxygen_bond_angstrom": 1.987, "share_of_its_oxygens_on_Si": 0.2, "share_of_its_oxygens_on_Hf": 0.65}, "Zr": {"effective_coordination_number": 4.74, "oxygen_bond_angstrom": 2.042, "share_of_its_oxygens_on_Si": 0.63, "share_of_its_oxygens_on_Hf": 0.32}}, "Si_O_Si_bridges": 40, "oxygens_on_one_Si": 16, "O_O_bonds": 0}, "structure_from_the_learned_potentials": {"cell_angstrom": [10.5, 10.5, 30.0], "elements": "Si O Si Si Si O O O O Si O O Si O O O O O Si O O Si O O Si Si O Si O Si O O O O Si O O Si O Si O O O Si Si O Si Si Si O Si O O O Si O O O O O O O O Si O O O O O Si O O O Hf Hf Hf Hf Hf Hf O Hf O Hf O O O O O Hf Hf O O O O Hf O O O Hf O O O O O Hf O O O O Hf Hf Hf Hf O O O O O O O O Hf O Hf O O O Hf O O O O Hf O O O O Hf O Hf O O Hf O Zr O O U O O O O O U O Zr O O Zr U O Zr U O O O O O O O O O", "tags": "1111011000111011111000110010011000100100011110010011110001100100001101111212212111112121222112222111121212112122121122111121122111221122222212221111111111111111111111111111", "positions_angstrom": [[8.978, 8.713, 11.918], [1.594, 7.758, 13.39], [4.734, 10.471, 15.158], [2.517, 7.657, 9.542], [8.864, 7.868, 6.449], [10.3, 2.231, 12.001], [1.742, 7.096, 10.807], [5.533, 2.681, 6.787], [7.373, 4.471, 6.147], [2.384, 2.802, 9.002], [5.294, 0.585, 13.778], [9.215, 4.009, 10.366], [4.839, 3.996, 17.826], [10.433, 10.126, 8.678], [5.222, 10.458, 10.737], [9.1, 1.439, 9.878], [8.469, 8.655, 10.364], [3.316, 1.722, 9.788], [7.608, 7.648, 9.421], [9.747, 3.645, 5.498], [7.304, 3.575, 8.591], [9.928, 2.061, 5.878], [0.413, 5.522, 15.145], [1.739, 3.456, 14.25], [4.35, 5.27, 8.907], [6.373, 3.944, 7.297], [9.746, 10.075, 12.386], [0.784, 9.171, 7.665], [3.167, 4.187, 8.787], [0.942, 6.887, 12.2], [8.736, 4.362, 13.512], [6.188, 0.344, 5.768], [8.029, 0.079, 7.613], [1.421, 7.861, 8.351], [10.055, 2.639, 10.453], [2.064, 2.247, 7.539], [4.922, 0.519, 8.12], [5.332, 5.042, 12.062], [10.311, 8.581, 6.528], [8.949, 4.845, 6.279], [3.718, 6.763, 8.986], [4.302, 5.562, 13.236], [4.618, 4.518, 16.317], [8.431, 4.656, 9.126], [4.828, 1.148, 9.63], [1.906, 10.106, 6.982], [2.13, 1.106, 6.406], [9.523, 1.09, 12.961], [5.07, 1.144, 6.62], [5.334, 5.141, 7.638], [4.945, 8.854, 10.561], [3.42, 8.938, 9.996], [5.856, 2.18, 10.262], [7.779, 6.042, 9.658], [7.746, 10.481, 6.008], [3.649, 1.097, 5.822], [9.071, 6.394, 5.774], [4.935, 5.06, 10.454], [5.755, 3.556, 12.553], [9.815, 1.931, 7.507], [0.899, 1.515, 5.407], [7.625, 8.543, 12.801], [9.45, 4.824, 7.836], [9.256, 0.728, 8.446], [8.181, 7.773, 7.934], [7.981, 8.925, 5.568], [0.86, 5.305, 12.394], [7.947, 1.384, 12.79], [8.751, 1.072, 5.29], [6.329, 7.571, 12.863], [6.058, 8.137, 9.596], [0.992, 2.902, 9.795], [9.207, 4.036, 16.886], [6.956, 9.129, 24.28], [4.981, 7.386, 18.954], [8.706, 6.544, 23.182], [5.203, 1.293, 23.179], [3.611, 4.83, 20.514], [5.204, 6.542, 23.183], [2.328, 0.834, 13.728], [6.676, 5.186, 20.562], [5.205, 0.723, 21.117], [9.843, 6.012, 16.722], [5.513, 5.192, 18.738], [1.702, 10.424, 24.65], [8.487, 6.783, 15.358], [10.459, 5.136, 22.702], [1.596, 6.268, 21.065], [10.455, 9.131, 24.281], [1.704, 6.543, 23.186], [10.451, 10.385, 22.697], [1.773, 1.071, 20.936], [6.824, 7.167, 19.814], [3.452, 10.38, 22.695], [10.455, 3.879, 24.283], [6.955, 2.406, 22.891], [1.702, 2.729, 24.707], [1.879, 3.74, 20.681], [8.77, 7.486, 19.424], [5.931, 10.082, 16.277], [8.813, 6.01, 20.977], [8.706, 7.98, 24.708], [1.166, 10.163, 16.086], [5.204, 10.421, 24.652], [7.077, 10.4, 20.579], [10.455, 7.662, 22.891], [5.26, 3.851, 20.956], [1.685, 9.039, 20.935], [8.702, 10.422, 24.656], [10.033, 9.82, 17.294], [8.706, 1.294, 23.181], [3.455, 9.129, 24.28], [10.441, 10.218, 20.598], [1.704, 7.983, 24.71], [5.583, 7.314, 16.977], [0.014, 8.721, 19.079], [6.956, 10.379, 22.696], [3.454, 7.655, 22.894], [7.9, 3.878, 19.522], [8.784, 1.068, 21.044], [4.922, 6.451, 21.039], [3.444, 10.237, 20.525], [10.454, 2.413, 22.888], [1.772, 2.284, 19.181], [10.437, 3.28, 19.265], [6.955, 7.656, 22.892], [8.701, 5.171, 24.653], [1.706, 7.562, 19.518], [0.061, 6.136, 18.929], [0.276, 0.689, 18.82], [5.204, 2.729, 24.705], [3.45, 5.128, 22.7], [0.107, 4.85, 20.548], [1.551, 2.318, 16.993], [6.952, 5.13, 22.697], [3.453, 2.406, 22.892], [5.202, 5.17, 24.655], [3.453, 3.878, 24.283], [8.706, 2.73, 24.709], [1.702, 1.295, 23.177], [8.215, 9.084, 18.035], [5.205, 7.98, 24.706], [6.954, 3.877, 24.281], [1.704, 5.172, 24.662], [1.858, 8.312, 15.247], [8.642, 9.057, 20.767], [9.926, 7.445, 12.061], [7.374, 8.178, 16.22], [8.196, 6.599, 17.73], [3.648, 9.287, 15.043], [2.893, 6.8, 15.913], [5.861, 2.726, 17.717], [0.346, 7.87, 16.694], [8.508, 2.626, 18.173], [3.458, 0.943, 18.898], [4.508, 6.119, 15.183], [5.952, 7.495, 14.436], [8.779, 9.38, 15.614], [5.297, 0.747, 17.954], [10.462, 4.032, 13.83], [3.476, 3.584, 18.671], [6.102, 1.668, 12.265], [1.91, 1.518, 15.322], [4.047, 1.135, 16.126], [9.021, 1.247, 16.978], [5.086, 8.243, 12.041], [7.164, 1.053, 18.927], [5.599, 9.53, 19.264], [10.197, 1.584, 14.352], [6.583, 6.114, 12.214], [3.21, 6.256, 19.016], [3.337, 8.703, 19.1]]}, "structure_after_r2SCAN": {"cell_angstrom": [10.5, 10.5, 30.0], "elements": "Si O Si Si Si O O O O Si O O Si O O O O O Si O O Si O O Si Si O Si O Si O O O O Si O O Si O Si O O O Si Si O Si Si Si O Si O O O Si O O O O O O O O Si O O O O O Si O O O Hf Hf Hf Hf Hf Hf O Hf O Hf O O O O O Hf Hf O O O O Hf O O O Hf O O O O O Hf O O O O Hf Hf Hf Hf O O O O O O O O Hf O Hf O O O Hf O O O O Hf O O O O Hf O Hf O O Hf O Zr O O U O O O O O U O Zr O O Zr U O Zr U O O O O O O O O O", "tags": "1111011000111011111000110010011000100100011110010011110001100100001101111212212111112121222112222111121212112122121122111121122111221122222212221111111111111111111111111111", "positions_angstrom": [[8.951, 8.608, 11.88], [1.517, 7.567, 13.35], [4.649, 10.247, 15.044], [2.496, 7.621, 9.545], [8.864, 7.868, 6.449], [10.268, 2.126, 11.968], [1.726, 6.968, 10.766], [5.533, 2.681, 6.787], [7.373, 4.471, 6.147], [2.384, 2.802, 9.002], [5.225, 0.41, 13.694], [9.215, 3.994, 10.363], [4.686, 3.767, 17.702], [10.433, 10.126, 8.678], [5.179, 10.417, 10.731], [9.067, 1.434, 9.868], [8.422, 8.649, 10.341], [3.323, 1.731, 9.797], [7.572, 7.634, 9.398], [9.747, 3.645, 5.498], [7.304, 3.575, 8.591], [9.928, 2.061, 5.878], [0.424, 5.284, 15.177], [1.752, 3.217, 14.133], [4.35, 5.27, 8.907], [6.373, 3.944, 7.297], [9.737, 9.956, 12.35], [0.784, 9.171, 7.665], [3.167, 4.187, 8.787], [0.885, 6.738, 12.125], [8.759, 4.238, 13.524], [6.188, 0.344, 5.768], [8.029, 0.079, 7.613], [1.421, 7.861, 8.351], [10.042, 2.617, 10.436], [2.064, 2.247, 7.539], [4.922, 0.519, 8.12], [5.297, 4.947, 12.042], [10.311, 8.581, 6.528], [8.949, 4.845, 6.279], [3.718, 6.763, 8.986], [4.24, 5.483, 13.172], [4.499, 4.31, 16.192], [8.43, 4.652, 9.125], [4.82, 1.125, 9.628], [1.906, 10.106, 6.982], [2.13, 1.106, 6.406], [9.485, 0.965, 12.901], [5.07, 1.144, 6.62], [5.334, 5.141, 7.638], [4.914, 8.81, 10.552], [3.37, 8.902, 10.044], [5.886, 2.119, 10.255], [7.763, 6.034, 9.65], [7.746, 10.481, 6.008], [3.649, 1.097, 5.822], [9.071, 6.394, 5.774], [4.94, 5.011, 10.433], [5.686, 3.454, 12.552], [9.815, 1.931, 7.507], [0.899, 1.515, 5.407], [7.614, 8.413, 12.777], [9.45, 4.824, 7.836], [9.256, 0.728, 8.446], [8.181, 7.773, 7.934], [7.981, 8.925, 5.568], [0.792, 5.154, 12.318], [7.914, 1.264, 12.744], [8.751, 1.072, 5.29], [6.315, 7.447, 12.819], [6.022, 8.127, 9.555], [0.988, 2.88, 9.798], [8.996, 3.834, 16.801], [6.768, 8.849, 24.166], [4.822, 7.139, 18.843], [8.518, 6.265, 23.067], [5.016, 1.014, 23.064], [3.428, 4.575, 20.407], [5.016, 6.263, 23.068], [2.237, 0.548, 13.662], [6.494, 4.917, 20.452], [5.02, 0.45, 20.988], [9.736, 5.784, 16.651], [5.366, 4.96, 18.611], [1.515, 10.144, 24.535], [8.466, 6.628, 15.244], [10.271, 4.857, 22.588], [1.401, 6.003, 20.942], [10.267, 8.852, 24.167], [1.516, 6.264, 23.071], [10.264, 10.106, 22.582], [1.592, 0.816, 20.816], [6.657, 6.906, 19.695], [3.265, 10.101, 22.58], [10.267, 3.6, 24.168], [6.768, 2.126, 22.776], [1.514, 2.45, 24.592], [1.698, 3.484, 20.542], [8.593, 7.236, 19.348], [5.838, 9.877, 16.166], [8.642, 5.762, 20.872], [8.518, 7.701, 24.594], [1.07, 9.947, 16.009], [5.016, 10.142, 24.537], [6.902, 10.153, 20.463], [10.268, 7.382, 22.776], [5.079, 3.582, 20.809], [1.505, 8.775, 20.832], [8.515, 10.143, 24.541], [9.93, 9.597, 17.212], [8.518, 1.014, 23.066], [3.267, 8.85, 24.165], [10.266, 9.969, 20.494], [1.517, 7.704, 24.595], [5.47, 7.092, 16.874], [-0.165, 8.474, 19.004], [6.769, 10.1, 22.581], [3.266, 7.376, 22.779], [7.765, 3.639, 19.437], [8.609, 0.813, 20.922], [4.755, 6.182, 20.924], [3.246, 9.995, 20.422], [10.266, 2.134, 22.774], [1.62, 2.041, 19.052], [10.265, 3.021, 19.133], [6.768, 7.376, 22.777], [8.514, 4.892, 24.538], [1.539, 7.312, 19.409], [-0.117, 5.879, 18.813], [0.129, 0.442, 18.711], [5.017, 2.45, 24.591], [3.263, 4.849, 22.585], [-0.078, 4.588, 20.435], [1.398, 2.122, 16.87], [6.764, 4.85, 22.583], [3.266, 2.127, 22.777], [5.015, 4.891, 24.541], [3.266, 3.598, 24.168], [8.518, 2.451, 24.594], [1.514, 1.016, 23.063], [8.088, 8.881, 17.934], [5.017, 7.701, 24.591], [6.767, 3.598, 24.166], [1.517, 4.893, 24.547], [1.773, 8.097, 15.202], [8.452, 8.804, 20.662], [9.887, 7.326, 11.952], [7.292, 7.97, 16.14], [8.05, 6.419, 17.598], [3.591, 9.036, 14.938], [2.804, 6.608, 15.905], [5.704, 2.489, 17.611], [0.256, 7.653, 16.657], [8.35, 2.39, 18.078], [3.287, 0.688, 18.775], [4.432, 5.977, 15.15], [5.92, 7.354, 14.388], [8.692, 9.196, 15.534], [5.145, 0.505, 17.851], [10.481, 3.863, 13.78], [3.319, 3.35, 18.531], [6.061, 1.57, 12.249], [1.823, 1.298, 15.226], [3.931, 0.893, 16.017], [8.885, 1.049, 16.874], [5.089, 8.149, 12.004], [7.016, 0.815, 18.809], [5.478, 9.272, 19.11], [10.146, 1.429, 14.307], [6.574, 5.984, 12.202], [3.046, 6.008, 18.918], [3.18, 8.457, 19.018]]}, "run_times": ["melt and quench of 2 cells with the learned potential PET-MAD, 64 runs (172 atoms): 4,223 to 6,069 s each on 4 vCPUs (AMD EPYC).", "r²SCAN relaxation, 127 runs (172 atoms): 439 to 5,403 s each on 16 vCPUs (AMD EPYC, Intel Xeon).", "HSE06 single point, 4 runs (172 atoms): 706 to 1,193 s each on 16 vCPUs (AMD EPYC, Intel Xeon)."]}